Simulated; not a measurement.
{"formula": "RbKVSe2S", "space_group": "C2/m", "property": "refractive index and optical absorption", "method": {"name": "r²SCAN+rVV10 by independent particles, moved to HSE06's gap, without excitons, local fields, phonons or spin–orbit coupling", "program": "dft", "known_error": "In our tests on 54 crystals with direct gaps over 1.2 eV, it missed the refractive index measured below the gap by 3% on average, while Abbe numbers were about a quarter too high, and absorption near the edge was often only half the measured."}, "notes": ["The onsets share the error of HSE06's gap. We have no test on such crystals, and in our tests on other compounds of early transition metals HSE06 was usually wider than the measured gap, mostly an edge of absorption, by 0.4 to 1.0 eV.", "Coordinates of k are in the reciprocal axes of the conventional cell."], "caution": "Some of these results are doubtful; see the notes after them.", "structure": {"cell": {"a": 13.487, "b": 6.935, "c": 9.78, "beta": 127.4}, "sites": [["Rb", "4i", 0.212, 0, 0.8233], ["K", "4i", 0.4159, 0, 0.6483], ["V", "4i", 0.1068, 0, 0.1656], ["Se", "4i", 0.1078, 0, 0.3986], ["Se", "4i", 0.3031, 0, 0.2393], ["S", "4g", 0, 0.2536, 0]], "relaxed_in": "r²SCAN+rVV10", "starting_structure": "a calculated one from the Open Quantum Materials Database"}, "values": {"refractive_index_at_long_wavelengths": 2.18, "electronic_permittivity": 4.74, "refractive_index_at_589_nm": 2.43, "refractive_index_at_589_nm_by_polarisation": {"along b": 2.1, "at 6° from a": 2.44, "nearly perpendicular to the ab plane": 2.71}, "birefringence_at_long_wavelengths": 0.332, "birefringence_at_589_nm": 0.606, "abbe_number": null, "onset_of_direct_absorption_at_1_per_μm_eV": 2.14, "onset_above_band_gap_eV": 0.19, "onset_of_direct_absorption_at_10_per_μm_eV": 3.01, "direct_absorption_at_589_nm_per_μm": 0, "efficiency_of_an_ideal_solar_cell_0.5_μm_thick_by_direct_absorption_percent": 14.6}, "ground_state": {"method": "r²SCAN+rVV10", "program": "dft", "energy_above_hull_meV_per_atom": 2, "magnetic_order": "none"}, "notes_on_the_results": {"notes": ["Every transition is moved up by 1.16 eV, which makes the least direct gap 2.14 eV, as in HSE06. The band gap in HSE06 is 1.95 eV, and without phonons nothing is absorbed between the two.", "The transition across r²SCAN+rVV10's least direct gap, at a point near k = (0, 0.43, 0.02), is forbidden or nearly so: its Kane energy 2|p|²/m is under 0.01 eV. The first transition at that point whose mean Kane energy is 1 eV or more lies 1.91 eV higher.", "Some polarisation reaches 1 per μm at 2.14 eV, and at 2.64 eV all of them do, a spread of 0.50 eV. The first polarisation lies perpendicular to the ab plane and the last along b, 90° apart. In between, the strongest absorption falls back to 0.85 per μm, at 2.41 eV.", "Up to 9 eV, the mean ε₂, smoothed by 0.1 eV, has 5 peaks, of which the lowest in energy and the most prominent are 3.5 at 3.4 eV, 9.4 at 4.0 eV, 4.1 at 5.9 eV and 3.8 at 6.8 eV.", "The mean index rises by 0.2049 from 656 to 486 nm, for an Abbe number of 7.0, which doesn't count, since the crystal absorbs at or near those wavelengths.", "Sunlight (AM1.5G) offers 15.7 mA/cm² above the band gap of 1.95 eV, of which a film 500 nm thick on a mirror, with no reflection at its front, absorbs 9.7 by direct transitions. With only the radiative loss of a perfect absorber with that gap, a film's efficiency would be 14.6%. That is as uncertain as the absorption near the edge.", "The shift exceeds the gap that it corrects, so the strength of the absorption near the edge is uncertain.", "The remaining notes are on the crystal's structure and ground state.", "The crystal's relaxation began in space group P-1 with 12 atoms in the primitive cell, and ended within 0.03 Å of the higher symmetry of space group C2/m.", "At its size, the gap in r²SCAN+rVV10 is typically 20 to 40% too narrow, by our tests, and can be under half the real one."]}, "run_times": {"this_property": ["HSE06 single point with band energies (12 atoms, 48 k-points, bands at 5 k-points): 46 s on 32 vCPUs (Intel Xeon).", "r²SCAN+rVV10 single point with independent-particle optics (12 atoms, 100 k-points, 143 bands, k·p interpolation between the k-points): 25 s on 16 vCPUs (AMD EPYC).", "r²SCAN+rVV10 single point with independent-particle optics (12 atoms, 100 k-points, 1 k-point for the optics, 30 empty bands): 17 s on 16 vCPUs (AMD EPYC).", "Together these used 36 vCPU-minutes."]}}